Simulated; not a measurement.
{"formula": "Ba2CaReO6", "space_group": "P-1", "property": "phonon spectrum", "method": {"name": "harmonic phonons by finite displacements in r²SCAN", "program": "Our DFT code for the forces and phonopy 4.13 for the dynamical matrices, with our own scripts for the force constants, their interpolation and the sums", "known_error": "In our tests of r²SCAN, 11 of 136 crystals with a measured structure had an imaginary mode, and in 7 crystals whose lowest mode was at 20i to 73i cm⁻¹, VASP's lay within 9 cm⁻¹ of it. Those tests had phonopy's usual interpolation, and not this one, which hasn't been tested against measurement. It's least sure for the softest sound waves, which it can make too stiff or too soft, above all in layers, chains or molecules."}, "notes": ["The force constants are from frozen waves at 8 distinct wavevectors, on a superlattice that is at least 11 Å across.", "The zone's boundary is listed only where a wave doubles the cell.", "r²SCAN can invent an imaginary mode in a magnetic metal: in our test it gave a stable ferromagnet (hcp Co) a large one, in two programs.", "The k-points can move a metal's low modes far: in our tests a denser mesh raised one by half in one metal, and made a large imaginary one real in another.", "The spectrum is that of this magnetic state, and weak moments that the real metal lacks could hide an instability.", "A negative frequency is an imaginary one.", "Wavevectors q are in the reciprocal axes of the conventional cell.", "The values leave out spin–orbit coupling.", "The remaining notes are on the crystal's structure and ground state.", "The crystal's structure is within 0.1 Å of space group R-3.", "The ground state's two gaps alone don't show whether spin–orbit coupling has inverted the bands.", "The magnetic orders were compared without spin–orbit coupling, which is strong on Re, and can change which is lowest.", "r²SCAN can choose the wrong magnetic order, or give one to a crystal that really has none."], "caution": "Some of these results are doubtful; see the notes after them.", "structure": {"cell": {"a": 5.902, "b": 5.903, "c": 5.905, "alpha": 60.42, "beta": 60.38, "gamma": 60.36}, "sites": [["Ba", "2i", 0.2501, 0.2501, 0.2503], ["Ca", "1a", 0, 0, 0], ["Re", "1h", 0.5, 0.5, 0.5], ["O", "2i", 0.2517, 0.2912, 0.7331], ["O", "2i", 0.2704, 0.7508, 0.7061], ["O", "2i", 0.2903, 0.7276, 0.2528]], "relaxed_in": "r²SCAN", "starting_structure": "a measured one from the Crystallography Open Database"}, "values": {"has_imaginary_modes": true, "most_imaginary_frequency_cm-1": -261, "most_imaginary_at": "q = (1/2, 1/2, 0)", "highest_frequency_cm-1": 810, "optical_frequencies_at_gamma_cm-1": [50, 53, 73, 99, 100, 100, 103, 104, 105, 230, 238, 240, 279, 280, 280, 324, 330, 332, 347, 382, 387, 499, 502, 593, 604, 605, 810], "frequencies_at_zone_boundary_cm-1": {"q = (1/2, 1/2, 0)": [-261, 66, 72, 77, 83, 84, 86, 97, 99, 106, 124, 181, 185, 236, 239, 256, 261, 274, 287, 349, 360, 362, 384, 413, 432, 515, 591, 598, 608, 691], "q = (1/2, 0, 1/2)": [-234, 66, 72, 76, 82, 84, 86, 98, 99, 108, 124, 181, 185, 235, 242, 256, 262, 274, 287, 345, 360, 362, 384, 415, 432, 538, 590, 597, 610, 690], "q = (0, 1/2, 1/2)": [-184, 66, 72, 77, 83, 84, 88, 98, 99, 103, 124, 181, 186, 236, 241, 256, 263, 274, 287, 342, 361, 361, 387, 415, 432, 543, 590, 598, 609, 689], "q = (1/2, 1/2, 1/2)": [-42, 75, 76, 78, 81, 81, 113, 122, 123, 125, 131, 146, 208, 225, 265, 268, 277, 279, 288, 330, 331, 341, 400, 401, 451, 484, 590, 591, 627, 733], "q = (1/2, 0, 0)": [54, 72, 76, 80, 80, 82, 118, 120, 123, 124, 138, 149, 218, 250, 256, 266, 267, 270, 320, 330, 338, 359, 385, 409, 445, 487, 580, 591, 635, 738], "q = (0, 1/2, 0)": [61, 68, 72, 80, 81, 81, 116, 120, 122, 123, 139, 149, 218, 256, 257, 265, 265, 270, 330, 334, 338, 365, 384, 410, 449, 475, 580, 590, 635, 738], "q = (0, 0, 1/2)": [71, 73, 78, 80, 81, 82, 116, 120, 122, 129, 142, 149, 221, 255, 266, 266, 268, 271, 328, 330, 339, 379, 393, 409, 496, 499, 580, 592, 646, 738]}, "dispersion_cm-1": {"(ζ, 0, 0)": {"ζ = 0": [0, 0, 0, 50, 53, 73, 99, 100, 100, 103, 104, 105, 230, 238, 240, 279, 280, 280, 324, 330, 332, 347, 382, 387, 499, 502, 593, 604, 605, 810], "ζ = 1/4*": [36, 48, 74, 87, 89, 93, 94, 99, 106, 113, 114, 122, 230, 244, 254, 271, 275, 278, 321, 332, 344, 352, 386, 391, 460, 486, 589, 601, 621, 772], "ζ = 1/2": [54, 72, 76, 80, 80, 82, 118, 120, 123, 124, 138, 149, 218, 250, 256, 266, 267, 270, 320, 330, 338, 359, 385, 409, 445, 487, 580, 591, 635, 738]}, "(0, ζ, 0)": {"ζ = 0": [0, 0, 0, 50, 53, 73, 99, 100, 100, 103, 104, 105, 230, 238, 240, 279, 280, 280, 324, 330, 332, 347, 382, 387, 499, 502, 593, 604, 605, 810], "ζ = 1/4*": [39, 47, 73, 86, 88, 92, 94, 100, 107, 113, 114, 122, 230, 243, 254, 273, 274, 279, 322, 331, 346, 355, 383, 395, 467, 478, 589, 602, 622, 772], "ζ = 1/2": [61, 68, 72, 80, 81, 81, 116, 120, 122, 123, 139, 149, 218, 256, 257, 265, 265, 270, 330, 334, 338, 365, 384, 410, 449, 475, 580, 590, 635, 738]}, "(0, 0, ζ)": {"ζ = 0": [0, 0, 0, 50, 53, 73, 99, 100, 100, 103, 104, 105, 230, 238, 240, 279, 280, 280, 324, 330, 332, 347, 382, 387, 499, 502, 593, 604, 605, 810], "ζ = 1/4*": [47, 49, 74, 87, 88, 94, 94, 99, 107, 113, 114, 124, 232, 243, 253, 275, 276, 279, 321, 332, 341, 361, 383, 400, 489, 491, 591, 603, 624, 774], "ζ = 1/2": [71, 73, 78, 80, 81, 82, 116, 120, 122, 129, 142, 149, 221, 255, 266, 266, 268, 271, 328, 330, 339, 379, 393, 409, 496, 499, 580, 592, 646, 738]}}, "density_of_states": {"bin_width_cm-1": 50, "percent_of_modes": [2, 20, 16, 3, 7, 14, 8, 8, 6, 3, 1, 4, 6, 0, 3, 1, 0], "percent_imaginary": 0.6}, "mean_frequency_cm-1": null, "zero_point_energy_meV_per_atom": null, "vibrational_entropy_J_per_K_mol_atoms": null, "isochoric_heat_capacity_J_per_K_mol_atoms": null}, "ground_state": {"method": "r²SCAN", "program": "our DFT code", "energy_above_hull_meV_per_atom": 0, "magnetic_order": "antiferromagnetic", "kind_of_order_is_decided_in_this_method": false}, "notes_on_the_results": {"notes": ["For the interpolation, each force constant is shared among its pair's periodic images, with weights that fall as the seventh power of their distance, and the shares are then adjusted to meet Born and Huang's conditions of rotational invariance and zero stress. That leaves the modes at the superlattice's own wavevectors as they were calculated.", "With so small a gap the electrons are smeared by 0.15 eV, as a metal's are, which can put some of them across it.", "The band gap in r²SCAN is too small for Born charges, so the LO–TO splitting is left out near Γ, and the top of each band of modes may be too low. So may the highest frequency, and any gap between the bands may be too wide or not be real.", "There are imaginary modes at 4 of the 8 wavevectors that were calculated. The lowest calculated mode is 261i cm⁻¹ at q = (1/2, 1/2, 0). It has 100% of its kinetic energy on O. O moves furthest. So the crystal, as calculated, would distort at 0 K.", "The sums over the modes don't count as values, since they need every mode to be real. With every imaginary mode, which is 0.6% of all, taken as a real one of the same size, the sums over the zone give a mean frequency of 277 cm⁻¹, a zero-point energy of 51.4 meV per atom, and at 298 K an entropy of 26.6 and a heat capacity of 20.8 J/(K·mol of atoms). The lowest gap in the spectrum runs from 545 to 576 cm⁻¹.", "It's calculated as a metal, without LO–TO splitting, so if the real crystal has a gap, the top of each band of modes may be too low.", "The forces are those of its calculated antiferromagnetic order at 0 K.", "The dispersion's lines are in the reciprocal axes of the conventional cell, and run from Γ up to the wave that doubles the primitive cell. A point with * is interpolated, which is least sure for the lowest branches, and can make a real mode imaginary, or an imaginary one real. Without the LO–TO splitting, its longitudinal modes may be too low at ζ = 0, and any interpolated point is less sure.", "The remaining notes are on the crystal's structure and ground state.", "The crystal's relaxation began in space group I4/m with 10 atoms in the primitive cell, and didn't keep that symmetry.", "Without a U, the gap in r²SCAN of a compound with moments on an open d shell can be several times too narrow."]}, "run_times": {"this_property": ["Our DFT code, r²SCAN single point, 151 runs (spin-polarised): from 26 s (20 atoms, 240 k-points) to 2.5 min (40 atoms, 120 k-points) on 16 vCPUs, summing to 3.9 h.", "phonopy, phonon spectrum and thermal properties from given force constants (10 atoms): 2 s on 4 vCPUs (AMD EPYC).", "phonopy, phonon spectrum and thermal properties from given force constants (10 atoms): 3 s on 1 vCPU (Intel Xeon).", "phonopy, phonon density of states from given force constants (10 atoms): 1 s on 1 vCPU (Intel Xeon).", "phonopy, phonon dispersion from given force constants (10 atoms): 1 s on 1 vCPU (Intel Xeon).", "Together these used 63 vCPU-hours."]}}